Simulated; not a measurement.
{"formula": "Sr3GaSb3", "space_group": "P2_1/c", "property": "band gap", "method": {"name": "HSE06, without phonons or spin–orbit coupling, but for the values that name the coupling", "program": "dft", "known_error": "In our tests on 27 semiconductors to which it gave under 1 eV, HSE06 missed the measured gap by 0.2 eV on average."}, "notes": ["HSE06's band edges were sought on its k-mesh, at points where the ground state's bands lie at or near their edges, and where its own levels pointed to a narrower gap. So a place that symmetry doesn't fix is usually taken from those bands, and is only rough.", "The change that spin–orbit coupling makes to the gap is from HSE06 made self-consistent with it.", "HSE06's band edges weren't searched for again with the coupling, so its gap with that may really be narrower.", "In our tests on 16 gaps under 4 eV, HSE06 with the coupling was 0.2 eV narrower than measured on average, and it can be 1 eV narrower in an ionic crystal.", "Coordinates of k are in the reciprocal axes of the conventional cell."], "caution": "The crystal's structure or ground state is in some doubt; see the notes after the results.", "values": {"band_gap_eV": 0.79, "gap_type": "indirect", "valence_top_at": "Γ", "conduction_bottom_at": "near k = (0, 0.36, 0)", "least_direct_gap_eV": 0.89, "least_direct_gap_at": "near k = (0, 0.14, 0)", "band_gap_with_spin_orbit_eV": 0.59, "least_direct_gap_with_spin_orbit_eV": 0.69}, "structure": {"cell": {"a": 11.739, "b": 14.505, "c": 13.486, "beta": 124.99}, "sites": [["Sr", "4e", 0.079, 0.0674, 0.1644], ["Sr", "4e", 0.1366, 0.7496, 0.6588], ["Sr", "4e", 0.139, 0.0711, 0.6817], ["Sr", "4e", 0.3517, 0.5756, 0.0242], ["Sr", "4e", 0.381, 0.5953, 0.5382], ["Sr", "4e", 0.4029, 0.2174, 0.5906], ["Ga", "4e", 0.1289, 0.2451, 0.3215], ["Ga", "4e", 0.3717, 0.0909, 0.1885], ["Sb", "4e", 0.1101, 0.7414, 0.8996], ["Sb", "4e", 0.1147, 0.0905, 0.426], ["Sb", "4e", 0.1547, 0.0994, 0.9492], ["Sb", "4e", 0.3513, 0.5673, 0.7747], ["Sb", "4e", 0.3659, 0.2377, 0.3197], ["Sb", "4e", 0.3913, 0.5931, 0.2959]], "relaxed_in": "r²SCAN+rVV10", "starting_structure": "a measured one from the Crystallography Open Database"}, "ground_state": {"method": "r²SCAN+rVV10", "program": "dft", "energy_above_hull_meV_per_atom": 0, "band_gap_eV": 0.55, "band_gap_with_spin_orbit_eV": 0.38, "magnetic_order": "none"}, "notes_on_the_results": {"notes": ["At their nearest, the two edges' k-points lie 0.15 Å⁻¹ apart.", "The remaining notes are on the crystal's structure and ground state.", "The ground state's band edges weren't searched for again with spin–orbit coupling, so its gap with that may be too wide."]}, "run_times": {"this_property": ["HSE06 single point with band energies, 2 runs (56 atoms, 4 k-points, bands at 2 k-points): 98 s to 1.8 min each on 32 vCPUs (AMD EPYC).", "HSE06+SOC single point with band energies (56 atoms, 4 k-points, bands at 2 k-points): 11 min on 32 vCPUs (AMD EPYC).", "Together these used 7.5 vCPU-hours."]}}